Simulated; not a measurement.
{"formula": "Hf3N4", "space_group": "R-3m", "property": "refractive index and optical absorption", "method": {"name": "r²SCAN by independent particles, moved to HSE06's gap, without excitons, local fields, phonons or spin–orbit coupling", "program": "dft", "known_error": "In our tests on 54 crystals with direct gaps over 1.2 eV, it missed the refractive index measured below the gap by 3% on average, while Abbe numbers were about a quarter too high, and absorption near the edge was often only half the measured."}, "notes": ["The onsets share the error of HSE06's gap. In our tests on 150 semiconductors to which it gave 1 to 4 eV, HSE06 missed the measured gap by 0.3 eV on average, and was up to about 1 eV too narrow in ionic ones.", "The remaining notes are on the crystal's structure and ground state.", "The gap in r²SCAN is typically 20 to 30% too narrow, by our tests."], "caution": "Some of these results are doubtful; see the notes after them.", "values": {"refractive_index_at_long_wavelengths": 2.84, "electronic_permittivity": 8.04, "refractive_index_at_589_nm": 3.0, "refractive_index_at_589_nm_by_polarisation": {"across c": 3.07, "along c": 2.86}, "birefringence_at_long_wavelengths": 0.19, "birefringence_at_589_nm": 0.21, "abbe_number": null, "onset_of_direct_absorption_at_1_per_μm_eV": 2.72, "onset_above_band_gap_eV": 0.72, "onset_of_direct_absorption_at_10_per_μm_eV": 3.62, "direct_absorption_at_589_nm_per_μm": 0, "efficiency_of_an_ideal_solar_cell_0.5_μm_thick_by_direct_absorption_percent": 6.2}, "structure": {"cell": {"a": 3.395, "c": 25.241}, "sites": [["Hf", "3a", 0, 0, 0], ["Hf", "6c", 0, 0, 0.2219], ["N", "6c", 0, 0, 0.1322], ["N", "6c", 0, 0, 0.3781]], "relaxed_in": "r²SCAN", "starting_structure": "a calculated one from the Alexandria database"}, "ground_state": {"method": "r²SCAN", "program": "dft", "energy_above_hull_meV_per_atom": 79, "magnetic_order": "none"}, "notes_on_the_results": {"notes": ["Every transition is moved up by 0.66 eV, which makes the least direct gap 2.58 eV, as in HSE06. The band gap in HSE06 is 2.00 eV, and without phonons nothing is absorbed between the two.", "The transition across r²SCAN's least direct gap, at Γ, is allowed: its Kane energy 2|p|²/m is 1.43 eV, as a mean over polarisations (2.1 across c and 0.00 along c). That is summed over the 2 transitions within about 0.03 eV of the lowest.", "Some polarisation reaches 1 per μm at 2.65 eV, and at 2.84 eV all of them do, a spread of 0.19 eV. By axis, it is first reached at 2.65 eV across c and 2.84 eV along c.", "Up to 10 eV, the mean ε₂, smoothed by 0.1 eV, has peaks of 11 at 5.6 eV, 9.5 at 7.2 eV and 8.9 at 9.0 eV.", "The mean index rises by 0.1685 from 656 to 486 nm, for an Abbe number of 11.9, which doesn't count, since the crystal absorbs at or near those wavelengths.", "Sunlight (AM1.5G) offers 14.6 mA/cm² above the band gap of 2.00 eV, of which a film 500 nm thick on a mirror, with no reflection at its front, absorbs 4.1 by direct transitions. With only the radiative loss of a perfect absorber with that gap, a film's efficiency would be 6.2%. With so indirect a gap a real film also absorbs with a phonon's help, as silicon does, and could be far more efficient.", "Spin–orbit coupling, which is left out, narrows the least direct gap by 0.11 eV, and may move the onsets by as much.", "The remaining notes are on the crystal's structure and ground state.", "The crystal lies 79 meV per atom above another structure of this formula, one from OQMD in space group C2/m."]}, "run_times": {"this_property": ["HSE06 single point (7 atoms, 256 k-points): 13 s on 16 vCPUs (AMD EPYC).", "r²SCAN single point with independent-particle optics, 2 runs (7 atoms, 256 k-points): 8 s (1 k-point for the optics, 26 empty bands) and 6.1 min (35 empty bands, k·p interpolation between the k-points) on 4 vCPUs (AMD EPYC).", "Together these used 28 vCPU-minutes."]}}